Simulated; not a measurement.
{"formula": "Zr3Rh2Ir", "space_group": "Cmmm", "property": "orbital make-up of the electronic states", "method": {"name": "r²SCAN, with Löwdin's projections of the states", "program": "our DFT code", "known_error": "In our tests on 61 crystals, our DFT code and VASP agreed within 0.05 eV on a centre and 1 point on a share nine times in ten, but another choice of orbitals often changes a share by 10 to 60% of itself, and typically moves a centre by 0.1 eV, or by 0.3 for an early metal's d and 0.7 for a metal's p."}, "notes": ["Our DFT code projects the states on free atoms' orbitals, made orthogonal by Löwdin's method, and our own script averages over energy, so counts and shares are approximate.", "A shell's centre is the mean energy of the middle 80% of its filled states, over all its element's atoms, and its marks are the means around their 10% and 90% points. Its count includes its share of the bonds, so a formally empty shell has one too.", "Energies are from the Fermi level, and states are counted down to −12 eV, or −17 for Zr 4d. A shell may have gaps between its marks, so its centre is a mean and needn't be a level. Weight in a distant band can pull a mark far out, and the centre too.", "Densities of states are of both spins, and are converged to about 5%, except beside narrow peaks and in dips. Those at the Fermi level are averaged over about 0.1 eV, so beside a steep edge they take in its tail.", "The rest of the states lies in shells that aren't named, such as most elements' outer s, or in no orbital, as between the atoms. Most metals' empty p shells aren't projected on, so their neighbours' counts and shares take in part of that weight.", "These states are calculated without spin–orbit coupling, which would split Ir 5d."], "values": {"filled_shells": {"Zr 4d": {"electrons_per_atom": 2.9, "centre_eV": -3.2, "lower_mark_eV": -5.0, "upper_mark_eV": -0.5}, "Rh 4d": {"electrons_per_atom": 8.3, "centre_eV": -3.2, "lower_mark_eV": -4.6, "upper_mark_eV": -1.5}, "Ir 5d": {"electrons_per_atom": 8.0, "centre_eV": -3.58, "lower_mark_eV": -4.9, "upper_mark_eV": -1.7}}, "states_at_the_fermi_level_per_eV_per_atom": 0.89, "mean_states_per_eV_per_atom_in_ranges_from_the_fermi_level": {"−1.5 to 0 eV": 0.49, "−0.3 to 0 eV": 0.84, "0 to 0.3 eV": 0.97, "0 to 1.5 eV": 1.22}, "shares_at_the_fermi_level_percent": {"Zr 4d": 47, "Rh 4d": 28, "Ir 5d": 11, "the rest": 14}, "states_at_the_fermi_level_per_eV_per_atom_of_its_element": {"Zr 4d": 0.85, "Rh 4d": 0.75, "Ir 5d": 0.59}}, "structure": {"cell": {"a": 4.613, "b": 13.868, "c": 3.325}, "sites": [["Zr", "2a", 0, 0, 0], ["Zr", "4i", 0, 0.3344, 0], ["Rh", "4j", 0, 0.1696, 0.5], ["Ir", "2c", 0.5, 0, 0.5]], "relaxed_in": "r²SCAN", "starting_structure": "a calculated one from the Alexandria database"}, "ground_state": {"method": "r²SCAN", "program": "our DFT code", "energy_above_hull_meV_per_atom": 95, "magnetic_order": "none"}, "notes_on_the_results": {"notes": ["Within 1.5 eV of the Fermi level the density of states, per eV and atom and averaged over about 0.1 eV, is highest (1.51) at the upper end of that range. Within 1.5 eV of the Fermi level it is lowest (0.24) at −1.00 eV."]}, "run_times": {"this_property": ["Our DFT code, r²SCAN single point with density of states (6 atoms, 704 k-points, 4,500-point k-mesh for the density of states): 23 s on 16 vCPUs (AMD EPYC)."]}}